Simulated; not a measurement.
{"step": "Si2H6* + F* → SiH3SiH2* + HF*", "covered_by": "F*, 20 in the cell, or 14.8 a nm²", "face": "Mo₃Si(110)", "about": "Part of a network of reactions for the thermal atomic layer deposition of Mo3Si on itself. The slab was cut from the crystal at rev-vdW-DF2's lattice (a = 4.891 Å), and is 6.7 Å thick, with its lowest 44% of atoms held and Si outermost. In rev-vdW-DF2 it had the lowest surface energy of 15 endings of 5 low-index faces that aren't polar, each in its smallest cell, at chemical potentials midway between those of the film's equilibria with its two neighbouring solids. In rev-vdW-DF2's tests of this slab with Cl, CO and an adatom, a finer k-mesh than the energies' moved an energy of adsorption by up to 0.008 eV (0.5%), a wider cell (where the site was the same) by 0.005 eV (0.3%), and more held layers by 0.05 eV (3.1%), where the percentages are of those energies' mean size.", "method": "Plane-wave PAW DFT in our DFT code. rev-vdW-DF2 made the structures and vibrations, from starts that learned potentials proposed, and r²SCAN+rVV10, optB88-vdW and RPBE are single points on those structures. optB88-vdW is close kin to rev-vdW-DF2, so their agreement shows little. RPBE has no dispersion, so it binds large fragments too weakly, to the slab and to each other. A star marks what is adsorbed. Energies are electronic, with no zero-point energy unless they say so. PET-MAD ran with D3 dispersion. The slab is Mo48Si24, with its lowest 32 atoms held, in a cell of 1.35 nm² by 25 Å, with a dipole correction. Its k-mesh is 2×2 shifted for structures and 3×3 shifted for energies, which are extrapolated from a Gaussian smearing of 0.2 eV. Each energy had a search for lower electronic states. rev-vdW-DF2's also tested for a magnet, and the other methods have spin only where it found one. In a bond or a structure the slab's atoms are marked (s) and the layer's (l), and z is from the slab's highest atom under the layer alone. Atoms count as bonded within 1.22 times the sum of their covalent radii plus 0.1 Å, and hollows of different stacking aren't told apart. Wavenumbers are with the slab held still, so by the reduced mass the stretch of a bond to one of its atoms is too low, by up to about half where that atom is much the lighter. The layer is held still too, so the stretch of a heavy atom's bond to one of its light atoms can be several times too low. The layer's copies are spectators, and whatever the equation names is added to them. Every structure has that same count, which stay whole on the slab but are arranged anew, and its energy is taken against the layer alone, as its own search arranged it, which needn't be the lowest way. What is added can squeeze the spectators into the rest of a small cell, which can cost more than on a wide face at this coverage. Only a metal atom that is added, bare or in a complex, may bond to spectators, and not if one of its ligands is their like. Any other bond to one counts as another species, and so as another step. Whether such a layer would form, or last at a process's temperature, isn't tested here. Each reactant and product is at its lowest found, in a cell of its own with the whole layer. But Si2H6* was sought by landing the free molecule, so a lower form may lie behind a barrier. A path may pass through such a form, and the values still count from the given one.", "the_layer_alone_in_rev-vdW-DF2": {"copies_by_their_bonds": {"F to 1 Mo and 1 Si": 13, "F to 1 Si": 7}, "it_rebuilds_the_face": "It moves atoms of the slab by up to about 1.2 Å."}, "search": "The learned potential PET-MAD began 18 scans and 40 guesses with the bonds half made, tried tops in 96 further arrangements of the spectators, and refined the lowest. A further search put DFT's top on the clean face among the spectators. DFT tried only the lowest few paths, and a lower one may exist. Moves between sites, of the spectators too, are taken to be faster than the step.", "known_errors": ["Against 15 barriers of small molecules on Ru, Rh, Ir and NiAl, derived from measurements (three are those of functionals that match molecular beams, one of them RPBE), the mean absolute error was 0.41 eV (46% of the mean size) in rev-vdW-DF2, 0.50 (55%) in r²SCAN+rVV10, 0.35 (39%) in optB88-vdW and 0.16 (18%) in RPBE. On average rev-vdW-DF2 put the 7 from the gas 0.56 eV (77%) too low, the 5 splittings on the surface 0.29 eV (31%) too low and the 3 recombinations 0.28 eV (22%) too high. In rev-vdW-DF2, 29 differences between them of over 0.2 eV (0.87 on average) were 58% off, and 86% had the right sign. So rev-vdW-DF2 missed our pass mark (0.2 eV and 25%, with differences under 50% off and 85% right in sign). RPBE met it. Trends between faces are barely tested. No measured case had a halogen, a precursor or a large ligand, or was on Mo or a silicide.", "That check is of clean faces. Among spectators only two values were checked, water's binding among O on Ru and CO's barrier to burning among O on Rh (with 0.44 of a layer, against the measured 0.5), and the mean absolute error was 0.18 eV (20% of the mean size) in rev-vdW-DF2, 0.33 (37%) in r²SCAN+rVV10, 0.18 (21%) in optB88-vdW and 0.27 (30%) in RPBE. These are too few for a pass.", "A lower arrangement may exist. A fragment that is no step's reactant has seldom had such a start.", "Of 161 random states and tops on covered faces, a search twice as long from another seed found one lower by over 0.1 eV for 29 (18%), by 1.12 eV at most, and only a higher one for 25. It found one for 1 of the 2 that had none.", "In 14 random cases with no spin in the narrower cells, VASP's r²SCAN+rVV10 gave the saddles' heights over their two ends within 0.008 eV of this program's on average (1.0% of their mean size), and 0.04 eV at worst."], "outcome": "The top is a saddle that was converged on DFT's forces, with a negative curvature along its mode. DFT relaxations from its two sides gave the structures before and after it. Those could stop at 0.05 eV/Å, so either may be a shelf and no true minimum. The Si–H distance is already 1.96 Å in the minimum before this saddle, which is past what counts as a bond. DFT also followed that first stretch, and its top lies 1.61 eV lower in rev-vdW-DF2, though that is no converged saddle.", "top_above_the_reactants_eV": {"covered": {"rev-vdW-DF2": 2.1, "r²SCAN+rVV10": 2.13, "optB88-vdW": 2.25, "RPBE": 2.85, "range": "0.75 eV, 32% of their mean size (0.15 eV without RPBE)"}, "clean": {"rev-vdW-DF2": 1.26, "r²SCAN+rVV10": 1.32, "optB88-vdW": 1.31, "RPBE": 1.37}}, "top_above_the_products_eV": {"covered": {"rev-vdW-DF2": 1.52, "r²SCAN+rVV10": 1.51, "optB88-vdW": 1.55, "RPBE": 1.91, "range": "0.40 eV, 25% of their mean size (0.04 eV without RPBE)"}, "clean": {"rev-vdW-DF2": 0.63, "r²SCAN+rVV10": 0.71, "optB88-vdW": 0.53, "RPBE": 0.74}}, "reaction_energy_eV": {"covered": {"rev-vdW-DF2": 0.58, "r²SCAN+rVV10": 0.62, "optB88-vdW": 0.7, "RPBE": 0.94, "range": "0.36 eV, 51% of their mean size (0.12 eV without RPBE)", "signs": "agree"}}, "rise_of_the_top_from_the_clean_face_eV": {"rev-vdW-DF2": 2.73, "r²SCAN+rVV10": 2.65, "optB88-vdW": 2.44, "RPBE": 3.24, "range": "0.80 eV, 29% of their mean size (0.29 eV without RPBE)", "signs": "agree"}, "rates": {"about": "By transition-state theory, at kT/h over the highest in free energy of the top and the two sides, with no tunnelling, diffusion or count of equivalent paths. Where two fragments meet, a constant is per site, and is to be multiplied by both coverages. The adsorbate's atoms vibrate harmonically on a rigid slab, with imaginary modes and those under 50 cm⁻¹ raised to that, which understates the entropy of what is loosely bound. They leave out the layer's own vibrations and the entropy of its arrangements.", "°C": [200, 300, 400], "forward": {"rev-vdW-DF2_zero_point_change_to_the_top_eV": -0.06, "rev-vdW-DF2_prefactor_over_the_top_at_300_°C_per_s": "1.2e+11", "log10_rate_constant_per_s": {"rev-vdW-DF2": [-10.6, -6.8, -4.2], "r²SCAN+rVV10": [-10.9, -7.1, -4.4], "optB88-vdW": [-12.2, -8.2, -5.3], "RPBE": [-18.7, -13.5, -9.9], "range": [8.1, 6.7, 5.7], "range_without_RPBE": [1.6, 1.4, 1.1]}}, "backward": {"rev-vdW-DF2_zero_point_change_to_the_top_eV": -0.11, "rev-vdW-DF2_prefactor_over_the_top_at_300_°C_per_s": "1.0e+11", "log10_rate_constant_per_s": {"rev-vdW-DF2": [-3.9, -1.3, 0.5], "r²SCAN+rVV10": [-3.8, -1.2, 0.5], "optB88-vdW": [-4.2, -1.6, 0.2], "RPBE": [-8.1, -4.8, -2.5], "range": [4.3, 3.6, 3.0], "range_without_RPBE": [0.4, 0.4, 0.3]}}}, "in_rev-vdW-DF2": {"apart": {"Si2H6*": "it lies clear of the slab", "F*": "F to 1 Mo and 1 Si", "HF*": "it lies clear of the slab", "SiH3SiH2*": "Si to 2 Mo and 1 Si; H to 1 Mo (×2)"}, "along_the_path": {"before": {"eV_against_the_top_on_the_structures_mesh": -1.6, "parting_Si1–H2_Å": 1.96, "forming_H2–F9_Å": 2.25, "bonded": "Si to 2 Mo and 1 Si; H to 1 Mo (×2); F to 1 Si"}, "top": {"eV_against_the_top_on_the_structures_mesh": 0.0, "parting_Si1–H2_Å": 2.22, "forming_H2–F9_Å": 1.11, "bonded": "Si to 2 Mo and 1 Si; H to 1 Mo; F to 1 Si"}, "after": {"eV_against_the_top_on_the_structures_mesh": -0.56, "parting_Si1–H2_Å": 3.64, "forming_H2–F9_Å": 0.94, "bonded": "Si to 2 Mo and 1 Si; H to 1 Mo"}}, "at_the_top": {"bonds_to_the_slab_Å": {"Si1–Mo(s)": [2.6, 3.05], "Si1–Si(s)": [2.79], "H3–Mo(s)": [1.92], "F9–Si(s)": [1.9]}, "own_bonds_Å": {"Si1–H3": 1.62, "Si1–H4": 1.5, "Si1–Si5": 2.38, "Si5–H6": 1.49, "Si5–H7": 1.48, "Si5–H8": 1.49, "H2–F9": 1.11}, "bader_charge_e": -0.28, "bader_charges_e": {"Si1": 0.87, "H2": 0.47, "H3": -0.54, "H4": -0.59, "Si5": 2.13, "H6": -0.64, "H7": -0.61, "H8": -0.62, "F9": -0.74}, "work_function_eV": {"the_layer_alone": 6.29, "with_it": 5.81}, "wavenumbers_cm-1": "622i 66 91 143 156 160 193 233 271 414 476 493 512 578 756 770 810 836 905 915 1114 1324 1589 2078 2149 2175 2213", "to_the_nearest_spectators_Å": ["H3–F(l) 2.28", "F9–F(l) 2.49", "H4–F(l) 2.84"], "structure_Å": "Si1 0.00 0.00 1.09; H2 1.31 -1.76 0.78; H3 -0.23 1.55 0.68; H4 -1.35 -0.27 1.69; Si5 1.23 0.29 3.11; H6 0.72 -0.83 3.95; H7 2.70 0.20 2.95; H8 0.80 1.60 3.68; F9 1.91 -2.66 1.04; Mo(s) 0.33 -1.00 -1.29; Mo(s) -0.30 2.03 -1.17; Si(s) -2.05 -0.15 -0.80; Si(s) 1.77 -3.07 -0.80; F(l) -1.65 3.29 0.28; F(l) 4.18 -2.26 0.08; F(l) -4.14 -0.75 1.41"}}, "notes": ["Si2H6* is bound differently on the clean face (Si to 2 Mo and 2 Si; H to 1 Mo; Si to 1 Mo and 1 Si; H to 1 Si), so the two faces' values are of unlike states."], "doubts": ["Some of these results are doubtful; see the notes after them."], "notes_on_the_results": {"doubts": ["Si2H6*, with the layer, moves an atom of the slab by about 1.17 Å, so it doesn't simply lie on the face as that was cut.", "On PET-MAD 15 of 112 starts of Si2H6* broke up, so it may split where it reaches the slab, as most of those starts put it in a ready hole in the layer. Its state is only the lowest that stayed whole.", "F*, with the layer, moves an atom of the slab by about 1.13 Å, so it doesn't simply lie on the face as that was cut.", "HF*, with the layer, moves an atom of the slab by about 1.17 Å, so it doesn't simply lie on the face as that was cut.", "SiH3SiH2*, with the layer, moves an atom of the slab by about 1.29 Å, so it doesn't simply lie on the face as that was cut.", "The top, with the layer, moves an atom of the slab by about 1.52 Å, so it doesn't simply lie on the face as that was cut."]}, "run_times": ["a search for a fragment's layers with the learned potential PET-MAD (104 atoms): 5,550 s on 16 vCPUs (AMD EPYC).", "anneals by molecular dynamics, and relaxations with a learned potential, and not DFT (92 atoms): 136 s on one shared H100.", "relaxations with a learned potential, and not DFT (92 atoms): 2 s on one shared H100.", "rev-vdW-DF2 relaxation of a slab in our DFT code, 5 runs (92 atoms): 102 to 378 s each on 16 vCPUs (AMD EPYC, Intel Xeon).", "rev-vdW-DF2 single point on a slab in our DFT code, with a search for lower electronic states, 4 runs (92 to 101 atoms): 50 to 447 s each on 16 vCPUs (AMD EPYC, Intel Xeon).", "a search for a fragment's poses with the learned potential PET-MAD (80 atoms): 496 s on 16 vCPUs (AMD EPYC).", "a search for a step's saddles with the learned potential PET-MAD, 3 runs (81 to 101 atoms): 1,614 to 3,540 s each on 16 vCPUs (AMD EPYC, Intel Xeon).", "a search for a fragment's poses among spectators with the learned potential PET-MAD (100 atoms): 2,013 s on 16 vCPUs (Intel Xeon).", "rev-vdW-DF2 search for a saddle and its ends in our DFT code, with the learned potential PET-MAD choosing the steps, 3 runs (101 atoms): 304 to 5,955 s each on 16 vCPUs (AMD EPYC, Intel Xeon).", "r²SCAN+rVV10 single point on a slab in our DFT code, with a search for lower electronic states, 2 runs (92 to 101 atoms): 194 to 375 s each on 16 vCPUs (AMD EPYC, Intel Xeon).", "optB88-vdW single point on a slab in our DFT code, with a search for lower electronic states, 2 runs (92 to 101 atoms): 171 to 208 s each on 16 vCPUs (Intel Xeon).", "RPBE single point on a slab in our DFT code, with a search for lower electronic states, 2 runs (92 to 101 atoms): 86 to 103 s each on 16 vCPUs (Intel Xeon).", "rev-vdW-DF2 force constants of an adsorbate by finite differences in our DFT code, 2 runs (101 atoms): 405 to 1,066 s each on 16 vCPUs (AMD EPYC, Intel Xeon)."]}